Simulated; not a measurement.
{"material": "amorphous SiO₂/largely crystalline HfO₂ with an oxide layer of 75% B and 25% In", "family": "dipole layers between amorphous silica and largely crystalline hafnia", "design": {"dopant": "B", "codopant": "In", "share": 25}, "added_cations_1e14_per_cm2": {"B": 5.44, "In": 1.81}, "method": "Learned potentials made this structure. NEP89 quenched the two films, and PET-MAD relaxed them, and then, with every mass set to 25 u, melted the middle of the stack at 5000 K, held it at 3200 K for 4.5 ps, cooled it to 1400 K in 9 ps and then to 100 K, and relaxed it. r²SCAN at 500 eV (PAW, Γ point, dipole correction) then relaxed it for up to 12 steps, towards 0.12 eV/Å. Atoms tagged 0 stayed where the potentials put them, and those tagged 2 moved as one body. The undoped stacks' and crystalline oxides' values were calculated beforehand in the DFT code, with the same PAW files. A threshold shift is the vacuum step of a blank, which is the same stack with a layer of HfO₂, less this stack's.", "check_against_measurements": "This method missed its check: for six elements, differences between mean shifts were 0.32 V off, where 0.25 was allowed and predicting no change gives 0.44. That supports a large change's direction, and not its size. The other quantities are unchecked. No measured shift was compared for B. No measured shift was compared for In.", "limits": "There is no silicon channel, gate metal or fixed charge, and the layer was put at the interface by hand. The potentials have no explicit long-range electrostatics. PET-MAD's energies favour large dipoles more than r²SCAN's do, so it probably exaggerates differences between layers. The slab's free faces can set its gap. The melt's height is fixed by an assumed volume for each oxide, which the added thickness mostly repeats.", "note": "This is one small glass. Its step scatters from glass to glass by 0.6 to 1.2 V, depending on the layer, so only the mean of many is a prediction. A state's shares are as the DFT code divides it among the atoms, and another division would give other shares.", "zero_of_the_shifts": "The blank only adds HfO₂ to HfO₂, which should shift nothing, yet its vacuum step lies 0.26 ± 0.05 V from that of the stack with no layer, for an unknown cause. So the zero of these shifts is unsure by about that much, and those from the blank were mostly more negative than the measured ones. This layer's mean shift is negative from the blank and positive from the stack with no layer, so the calculation doesn't show which way it moves a threshold.", "threshold_shift_of_all_cells_V": {"mean": -0.153, "standard_error": 0.076, "cells": 126, "mean_from_the_stack_with_no_layer": 0.111}, "r2SCAN": {"vacuum_step_hafnia_less_silica_eV": -0.92, "slab_gap_eV": 3.716, "highest_filled_state_shares": {"O": 0.95, "Si": 0.0, "Hf": 0.05, "B": 0.0, "In": 0.0}, "lowest_empty_state_shares": {"O": 0.51, "Si": 0.03, "Hf": 0.07, "B": 0.02, "In": 0.36}, "threshold_shift_V": -0.629, "largest_force_left_eV_per_angstrom": 0.274, "dopants": {"B": {"effective_coordination_number": 2.96, "oxygen_bond_angstrom": 1.374, "share_of_its_oxygens_on_Si": 0.18, "share_of_its_oxygens_on_Hf": 0.76}, "In": {"effective_coordination_number": 4.79, "oxygen_bond_angstrom": 2.147, "share_of_its_oxygens_on_Si": 0.25, "share_of_its_oxygens_on_Hf": 0.62}}, "Si_O_Si_bridges": 44, "oxygens_on_one_Si": 8, "O_O_bonds": 0}, "structure_from_the_learned_potentials": {"cell_angstrom": [10.5, 10.5, 29.0], "elements": "O O Si O O O O O O O Si O O O Si Si O O Si Si O O Si Si O O Si O Si Si O Si Si Si Si Si O Si Si O Si O Si O O O O O Si O O O O O O Si O O O O O O O Si O O Si O O O O O Hf O O Hf O O O O O Hf Hf Hf O Hf O O O O Hf O O O Hf O O Hf Hf O O O O O O O Hf O O O Hf Hf Hf O O O O O O O O Hf O O O Hf Hf Hf O Hf O Hf O O Hf O O O O Hf Hf Hf O O O O B O O O O B O In B In O O O O B O B B", "tags": "01011101001011010000100101111100011100000000010100001111011111011111100021121221221111222221221111221121121221112112212122112112122221121122122111111111111111111111", "positions_angstrom": [[8.918, 8.432, 8.46], [2.392, 9.451, 12.617], [9.775, 1.052, 7.227], [8.176, 10.262, 10.194], [8.559, 7.536, 10.903], [9.418, 8.335, 14.879], [4.837, 8.443, 8.058], [8.851, 1.307, 15.148], [6.283, 1.078, 8.674], [0.777, 1.049, 6.639], [5.176, 9.445, 10.906], [5.702, 6.305, 5.63], [0.766, 10.406, 10.777], [4.796, 6.529, 10.03], [7.134, 6.383, 6.502], [1.061, 10.26, 12.353], [3.78, 4.45, 5.375], [2.109, 9.531, 5.514], [1.842, 8.138, 6.356], [5.511, 2.351, 8.028], [0.036, 3.01, 16.009], [2.535, 3.349, 7.329], [4.111, 5.93, 6.026], [7.851, 3.885, 10.417], [6.579, 3.515, 7.806], [10.306, 9.438, 13.017], [0.514, 1.287, 9.977], [4.202, 4.806, 11.885], [8.124, 6.354, 11.947], [8.023, 8.669, 9.856], [4.159, 5.885, 7.65], [8.142, 3.76, 7.528], [2.794, 3.078, 8.898], [0.636, 2.656, 12.494], [2.613, 4.756, 11.425], [9.308, 2.866, 14.927], [8.94, 2.442, 6.927], [2.239, 0.499, 6.212], [9.228, 8.556, 6.87], [8.087, 7.658, 6.1], [5.133, 6.892, 8.493], [8.111, 5.044, 6.503], [3.501, 2.99, 6.064], [4.367, 2.756, 9.097], [4.866, 2.257, 6.554], [0.002, 2.427, 11.014], [2.849, 6.98, 5.707], [6.322, 4.419, 10.349], [3.508, 9.333, 8.388], [3.264, 0.193, 7.494], [6.653, 6.576, 8.044], [2.259, 8.384, 7.925], [6.369, 8.592, 10.107], [1.979, 6.167, 11.833], [1.909, 3.645, 12.4], [3.697, 9.221, 13.564], [0.204, 7.961, 6.412], [2.442, 4.333, 9.869], [7.692, 2.292, 10.696], [6.493, 6.294, 12.108], [4.82, 8.885, 12.389], [1.189, 1.229, 13.022], [8.663, 4.085, 9.039], [7.024, 0.92, 10.163], [3.819, 9.615, 9.968], [8.6, 4.865, 11.47], [5.445, 5.523, 11.127], [1.904, 1.817, 9.36], [8.088, 3.889, 15.052], [9.102, 10.183, 6.618], [2.8, 1.732, 5.282], [9.939, 0.973, 8.846], [10.354, 8.065, 23.292], [7.772, 10.037, 16.299], [8.225, 8.229, 18.962], [6.853, 2.817, 23.294], [0.342, 6.466, 14.661], [1.606, 4.11, 23.666], [3.353, 1.342, 21.904], [4.986, 8.231, 19.965], [10.352, 9.316, 21.708], [3.353, 2.816, 23.292], [1.661, 3.908, 16.689], [10.452, 5.332, 19.252], [2.548, 3.242, 18.312], [6.619, 7.285, 19.734], [8.604, 1.671, 23.718], [3.353, 6.593, 21.906], [6.854, 6.592, 21.906], [8.602, 9.36, 23.666], [8.604, 5.48, 22.193], [4.626, 0.403, 19.896], [10.354, 6.594, 21.902], [1.602, 1.669, 23.716], [4.563, 1.457, 15.756], [6.863, 4.115, 17.682], [1.578, 8.104, 19.532], [10.45, 9.428, 19.456], [3.354, 8.066, 23.293], [5.103, 1.67, 23.718], [5.123, 5.681, 15.229], [8.428, 5.497, 19.972], [10.353, 1.343, 21.906], [3.843, 5.569, 17.944], [3.774, 7.898, 17.715], [5.104, 6.92, 23.718], [3.54, 4.365, 19.528], [6.852, 9.315, 21.71], [10.352, 4.067, 21.712], [0.65, 9.937, 15.169], [8.495, 8.355, 16.934], [1.198, 0.6, 16.628], [6.855, 8.065, 23.293], [1.428, 0.22, 20.111], [4.802, 1.255, 17.708], [5.099, 4.11, 23.667], [8.6, 4.112, 23.668], [9.986, 3.153, 13.482], [6.854, 1.343, 21.906], [5.041, 2.766, 19.563], [8.606, 6.919, 23.718], [5.103, 0.229, 22.193], [2.365, 9.92, 17.634], [10.386, 8.575, 17.526], [3.353, 4.066, 21.708], [10.069, 1.888, 19.75], [6.878, 3.846, 19.583], [1.602, 0.23, 22.191], [5.393, 5.384, 20.105], [5.103, 5.48, 22.194], [5.102, 9.36, 23.666], [8.602, 0.231, 22.193], [6.853, 4.065, 21.71], [8.997, 0.159, 20.141], [3.332, 9.258, 19.476], [1.601, 9.36, 23.664], [4.727, 3.404, 15.363], [8.297, 2.587, 19.866], [3.353, 9.314, 21.709], [10.353, 2.816, 23.294], [6.892, 5.09, 16.022], [1.602, 5.48, 22.194], [1.602, 6.92, 23.718], [10.489, 3.559, 18.654], [0.863, 5.762, 17.481], [2.464, 2.006, 16.036], [4.82, 1.455, 19.035], [6.481, 1.261, 15.336], [5.912, 6.83, 17.871], [5.824, 0.426, 11.134], [1.732, 5.274, 20.11], [9.688, 7.039, 14.293], [10.367, 0.744, 18.117], [1.76, 7.668, 17.345], [4.241, 4.662, 15.25], [2.204, 6.439, 13.813], [8.133, 6.561, 16.289], [4.029, 10.493, 14.499], [8.785, 6.604, 13.388], [2.829, 4.89, 15.234], [7.667, 0.711, 15.595], [3.318, 7.955, 14.512], [4.534, 6.748, 17.82], [10.284, 9.305, 14.367]]}, "structure_after_r2SCAN": {"cell_angstrom": [10.5, 10.5, 29.0], "elements": "O O Si O O O O O O O Si O O O Si Si O O Si Si O O Si Si O O Si O Si Si O Si Si Si Si Si O Si Si O Si O Si O O O O O Si O O O O O O Si O O O O O O O Si O O Si O O O O O Hf O O Hf O O O O O Hf Hf Hf O Hf O O O O Hf O O O Hf O O Hf Hf O O O O O O O Hf O O O Hf Hf Hf O O O O O O O O Hf O O O Hf Hf Hf O Hf O Hf O O Hf O O O O Hf Hf Hf O O O O B O O O O B O In B In O O O O B O B B", "tags": "01011101001011010000100101111100011100000000010100001111011111011111100021121221221111222221221111221121121221112112212122112112122221121122122111111111111111111111", "positions_angstrom": [[8.918, 8.432, 8.46], [2.244, 9.374, 12.645], [9.775, 1.052, 7.227], [8.16, 10.262, 10.186], [8.58, 7.536, 10.889], [9.211, 8.505, 14.674], [4.837, 8.443, 8.058], [8.82, 1.42, 15.038], [6.283, 1.078, 8.674], [0.777, 1.049, 6.639], [5.147, 9.436, 10.936], [5.702, 6.305, 5.63], [0.827, 10.427, 10.722], [4.825, 6.538, 10.039], [7.134, 6.383, 6.502], [1.026, 10.323, 12.309], [3.78, 4.45, 5.375], [2.109, 9.531, 5.514], [1.842, 8.138, 6.356], [5.511, 2.351, 8.028], [0.068, 3.056, 15.904], [2.535, 3.349, 7.329], [4.111, 5.93, 6.026], [7.855, 3.876, 10.418], [6.579, 3.515, 7.806], [10.131, 9.712, 12.9], [0.526, 1.308, 9.952], [4.215, 4.852, 11.877], [8.193, 6.345, 11.939], [8.016, 8.67, 9.858], [4.159, 5.885, 7.65], [8.142, 3.76, 7.528], [2.794, 3.078, 8.898], [0.662, 2.711, 12.447], [2.64, 4.805, 11.371], [9.299, 2.975, 14.86], [8.94, 2.442, 6.927], [2.239, 0.499, 6.212], [9.228, 8.556, 6.87], [8.087, 7.658, 6.1], [5.133, 6.892, 8.493], [8.111, 5.044, 6.503], [3.501, 2.99, 6.064], [4.367, 2.756, 9.097], [4.866, 2.257, 6.554], [0.012, 2.452, 10.979], [2.849, 6.98, 5.707], [6.334, 4.431, 10.356], [3.508, 9.333, 8.388], [3.264, 0.193, 7.494], [6.653, 6.576, 8.044], [2.259, 8.384, 7.925], [6.36, 8.588, 10.154], [2.003, 6.228, 11.75], [1.92, 3.718, 12.357], [3.573, 9.241, 13.578], [0.204, 7.961, 6.412], [2.453, 4.359, 9.831], [7.668, 2.287, 10.698], [6.557, 6.295, 12.131], [4.708, 8.879, 12.414], [1.268, 1.293, 12.953], [8.663, 4.085, 9.039], [7.0, 0.912, 10.172], [3.808, 9.606, 9.972], [8.625, 4.849, 11.46], [5.487, 5.547, 11.143], [1.918, 1.819, 9.342], [8.109, 4.032, 14.983], [9.102, 10.183, 6.618], [2.8, 1.732, 5.282], [9.939, 0.973, 8.846], [10.392, 8.1, 23.093], [7.713, 10.198, 16.214], [8.049, 8.294, 18.746], [6.892, 2.852, 23.096], [0.457, 6.943, 14.681], [1.645, 4.145, 23.467], [3.392, 1.377, 21.706], [4.915, 8.182, 19.768], [10.39, 9.351, 21.51], [3.392, 2.85, 23.094], [1.627, 3.975, 16.758], [10.551, 5.654, 19.044], [2.447, 3.084, 18.341], [6.533, 7.254, 19.501], [8.642, 1.706, 23.52], [3.392, 6.628, 21.708], [6.893, 6.627, 21.707], [8.64, 9.395, 23.468], [8.642, 5.514, 21.995], [4.622, 0.362, 19.692], [10.393, 6.629, 21.704], [1.641, 1.704, 23.518], [4.552, 1.564, 15.617], [6.88, 4.197, 17.515], [1.477, 8.113, 19.494], [10.537, 9.535, 19.245], [3.392, 8.101, 23.095], [5.142, 1.704, 23.519], [5.026, 5.802, 14.986], [8.47, 5.581, 19.773], [10.391, 1.378, 21.707], [3.797, 5.376, 17.708], [3.541, 7.74, 17.597], [5.143, 6.954, 23.52], [3.56, 4.275, 19.381], [6.891, 9.35, 21.511], [10.391, 4.102, 21.513], [0.587, 9.94, 15.055], [8.402, 8.471, 16.792], [1.186, 0.741, 16.412], [6.893, 8.1, 23.094], [1.537, 0.25, 19.904], [4.816, 1.244, 17.515], [5.138, 4.145, 23.468], [8.638, 4.147, 23.47], [10.004, 3.218, 13.413], [6.892, 1.378, 21.708], [5.117, 2.723, 19.374], [8.644, 6.954, 23.52], [5.142, 0.264, 21.995], [2.245, 9.904, 17.396], [10.305, 8.566, 17.378], [3.392, 4.101, 21.51], [10.163, 2.057, 19.566], [6.93, 3.869, 19.399], [1.641, 0.265, 21.992], [5.399, 5.369, 19.905], [5.142, 5.515, 21.995], [5.141, 9.395, 23.468], [8.64, 0.266, 21.995], [6.892, 4.1, 21.512], [9.1, 0.263, 19.94], [3.229, 9.169, 19.28], [1.64, 9.395, 23.466], [4.774, 3.541, 15.363], [8.378, 2.658, 19.654], [3.392, 9.349, 21.51], [10.392, 2.851, 23.096], [6.793, 5.209, 15.891], [1.641, 5.515, 21.995], [1.641, 6.954, 23.52], [10.515, 3.831, 18.46], [0.946, 5.924, 17.253], [2.497, 2.124, 15.921], [4.843, 1.414, 18.86], [6.436, 1.328, 15.079], [5.753, 6.777, 17.629], [5.804, 0.415, 11.154], [1.793, 5.316, 19.912], [9.7, 7.237, 14.241], [10.458, 0.918, 17.932], [1.681, 7.881, 16.567], [4.19, 4.751, 15.143], [2.218, 6.385, 13.734], [8.049, 6.682, 16.105], [3.899, 10.539, 14.45], [9.007, 6.552, 13.313], [2.773, 4.899, 15.132], [7.618, 0.822, 15.447], [3.126, 8.019, 14.601], [4.37, 6.639, 17.621], [10.126, 9.473, 14.234]]}, "run_times": ["melt and quench of 2 cells with the learned potential PET-MAD, 64 runs (164 atoms): 2,029 to 5,369 s each on 4 vCPUs (AMD EPYC, Intel Xeon).", "r²SCAN relaxation, 127 runs (164 atoms): 110 to 740 s each on 16 vCPUs (AMD EPYC, Intel Xeon).", "HSE06 single point, 4 runs (164 atoms): 589 to 679 s each on 16 vCPUs (AMD EPYC)."]}